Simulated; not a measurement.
{"formula": "Sc3Au", "space_group": "Immm", "property": "relaxed structure and formation energy", "method": {"name": "r²SCAN", "program": "our DFT code", "known_error": "On alloys and other crystals with few anions or none in our tests, it missed measured formation enthalpies by 0.05 eV per atom and volumes by 1.5% on average. Its competing phases and elements may have used any of our builds. Put on one zero, their energies agreed within 0.13 meV per atom in nine of ten, but about one magnetic run in fifty ended in another state."}, "notes": ["A learned potential took the relaxation's first steps, and DFT finished it. No distortion of lower symmetry was looked for, except any that an order of spins or orbitals brings, so the crystal may be unstable against one.", "The values with spin–orbit coupling rest on a further run, with no atom moved. All the others leave it out. In our tests on six compounds, our DFT code and VASP differed by 0.01 eV per atom on average in the coupling's effect on the formation energy.", "The hull is built from a list of measured and predicted phases of these elements, in the same method. Most of those were relaxed by a learned potential and then loosely by DFT, which in a few left the potential's cell as it was.", "In our tests the cohesive energies of 22 transition metals missed by 0.4 eV per atom on average, and a compound carries its elements' errors in proportion.", "The states at the Fermi level are averaged over about 0.1 eV.", "A label such as Sc1 counts that element's sites, in the structure's order.", "The formation energy is relative to hcp Sc (ferromagnetic in r²SCAN, unlike the real metal; the moments lower that metal by about 40 meV per Sc atom) and fcc Au."], "structure": {"cell": {"a": 3.516, "b": 4.823, "c": 10.243}, "sites": [["Sc", "2a", 0, 0, 0], ["Sc", "4j", 0.5, 0, 0.2836], ["Au", "2c", 0.5, 0.5, 0]], "relaxed_in": "r²SCAN", "before_relaxation": {"source": "a calculated one from the Alexandria database", "space_group": "Immm", "cell": {"a": 3.524, "b": 4.832, "c": 10.262}, "sites": [["Sc", "2a", 0, 0, 0], ["Sc", "4j", 0.5, 0, 0.2811], ["Au", "2c", 0.5, 0.5, 0]]}}, "values": {"formation_energy_eV_per_atom": -0.445, "energy_above_hull_meV_per_atom": 91, "cohesive_energy_eV_per_atom": 4.32, "band_gap_eV": 0.0, "states_at_fermi_level_per_eV_per_atom": 0.71, "unenhanced_sommerfeld_coefficient_mJ_per_K2_per_mol_of_atoms": 1.68, "density_g_per_cm3": 6.34, "volume_Å3_per_atom": 21.71, "magnetic_order": "none", "formation_energy_with_spin_orbit_eV_per_atom": -0.469, "band_gap_with_spin_orbit_eV": 0.0, "states_at_fermi_level_with_spin_orbit_per_eV_per_atom": 0.71, "dimensions_of_bonding": 3, "is_polar": false, "nearest_neighbours_Å": {"Sc–Au": 2.83}, "neighbours": {"Sc1": "4 Au at 2.98 Å and 10 Sc (4 at 3.28, 4 at 3.40 and 2 at 3.52 Å)", "Sc2": "2 Au at 2.83 Å and 10 Sc at 3.06 to 3.52 Å", "Au": "8 Sc (4 at 2.83 and 4 at 2.98 Å) [cube]"}, "shortest_distances_of_other_pairs_Å": {"Au–Au": 3.52}, "lowest_mixture_of_other_formulas": [{"formula": "Sc2Au", "space_group": "Pnma", "share_of_atoms": 0.75, "formation_energy_eV_per_atom": -0.715, "structure_is_from": "the Materials Project"}, {"formula": "Sc", "share_of_atoms": 0.25}], "energy_above_that_mixture_meV_per_atom": 91}, "notes_on_the_results": {"notes": ["Another structure of this formula, one from Alexandria in space group Pnma, lies 61 meV per atom below the crystal. That structure has a formation energy of −0.506 eV per atom and 22.0 Å³ per atom, and is listed with 16 atoms in its primitive cell. On its own mesh of k-points, that structure's gap is zero in r²SCAN.", "No lower state came from starting with parallel or opposed spins."]}, "run_times": {"relaxation_and_ground_state": ["The learned potential PET-MAD, first guess at the structure, which DFT may not use (4 atoms): 10 s on 4 vCPUs (AMD EPYC).", "Our DFT code, r²SCAN single point, 10 runs: from 5 s (4 atoms, 432 k-points, light settings) to 23 s (8 atoms, 216 k-points, spin-polarised, light settings) on 4 vCPUs (Intel Xeon), summing to 1.9 min.", "Our DFT code, r²SCAN single point (8 atoms, 240 k-points, spin-polarised, light settings): 13 s on 16 vCPUs (Intel Xeon).", "Our DFT code, r²SCAN relaxation (4 atoms, 432 k-points, 6 steps): 11 s on 4 vCPUs (Intel Xeon).", "Our DFT code, r²SCAN relaxation (4 atoms, 2,560 k-points, 5 steps): 24 s on 16 vCPUs (Intel Xeon).", "Our DFT code, r²SCAN single point with band energies (4 atoms, 480 k-points, bands at 408 k-points): 14 s on 4 vCPUs (Intel Xeon).", "Our DFT code, r²SCAN single point with density of states (4 atoms, 2,000 k-points): 19 s on 4 vCPUs (Intel Xeon).", "Our DFT code, r²SCAN+SOC single point with density of states (4 atoms, 2,000 k-points): 28 s on 16 vCPUs (Intel Xeon).", "Together these used 28 vCPU-minutes."]}}